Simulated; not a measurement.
{"film": "amorphous In–Hf oxide (In:Hf = 5:1)", "defect": "an oxygen vacancy", "series": "Oxygen vacancies in amorphous In–Hf oxide (In:Hf = 5:1), from site to site", "method": "Plane-wave PAW DFT in our DFT code, at the one k-point (¼, ¼, ¼) and at the film's own fixed lattice. r²SCAN found the structures, with the middle of a smooth cutoff at 330 eV in the searches and then at 540 eV. HSE06, DD-PBE0 and HISS are single points at those structures, at 510 eV. DD-PBE0 has 1/ε∞ = 0.243 of exact exchange, by the film's calculated ε∞, and HISS is a double range-separated hybrid. An even number of electrons was relaxed without spin, and then tested for a lower magnetic state in r²SCAN, but in the hybrids only at saddles with a narrow gap. \"HSE06, relaxed\" is no single point, but has each structure converged again in HSE06. At each charge DFT relaxed starting structures about the site, and for a full shell that stayed there a learned potential proposed more. The lowest form at the site was taken, which needn't be the lowest in the cell. Where hops were searched, it then settled, step by step, into any lower minimum that it reaches with its electrons kept, either over less than 0.2 eV or, if that minimum is no hop away, by a way no higher than its lowest hop. Values are for the settled form unless they say otherwise. A vacancy lies at that O site of the perfect film which is left over when all O are matched to those by the least movement, so it can move while trapped electrons stay on some of the same metals. An ionised one often settles at another site, and its main level then includes that move. Annealing, which wasn't done, would let an ionised one find lower sites and the glass close up further about it, and so raise its levels. Where no other start held two electrons, some moved metals or an O by 1 to 3 Å to make room for them, and how fast such a form arises is unknown. A formation energy has the Fermi level at the conduction edge, counts O from ½O₂ and H from ½H₂ at rest, and has Kumagai and Oba's correction for a charge's images. A level (q/q′) is the Fermi level at which those charges tie. Levels are counted from the same method's conduction edge in the perfect cell, with its atoms at rest, so a negative one is in the gap and a positive one in the band. That edge is at Γ, from a 2×2×2 mesh. Electrons that spread over more than a quarter of the atoms are the band's, and give no value. Atoms' shares and charges, lengths and harmonic wavenumbers are r²SCAN's. A free energy adds the ideal gas and three modes for each atom that comes or goes, and no other change in the film's vibrations or edges. To see whether the glass itself had relaxed, each full shell's form was undone, with any missing O put back in the best of up to 25 holes. A form one hop away wasn't, and may include such a gain. It's the end of one of the lowest few hops, and others may end lower. A metal counts as bonded to O and to H within 2.65 and 2.45 Å for In and 2.75 and 2.45 Å for Hf. A bond to O is broken or made if it passes that by 0.15 Å on both sides. Coordinates are in Å from the O, the vacant site, the H or the middle of two H.", "film's_making": "The film is modelled by 6 cubic and periodic cells of 155 atoms, with no surface and no hydrogen of their own. They're fully oxidised (In at +3, Hf at +4), so no cation dopes them, and they have no carriers. A learned potential cooled each from a melt, at 30 K/ps from 1,900 to 700 K, at no pressure. Its cations began mixed at random, and cells so small can't show whether they would separate. 5 more of this film's cells were dropped for beginning to crystallise. r²SCAN relaxed the cells to zero pressure, though a cube keeps a shear stress, mostly of 1 to 2 GPa, and aged them: it put a vacancy (neutral, and +2) or a proton at each O, or a hydride beside each metal atom, relaxed, undid that and relaxed again, and kept forms that were over 0.04 eV lower with no O–O or metal–metal bond. A wider search can still find lower ones. A sputtered or ALD film isn't made so, and its structure may differ.", "known_errors": "A random sample of defects was repeated, across some tens of amorphous oxides of In or Sn with various other cations. At the same structures, 34 r²SCAN levels differed in VASP by 0.03 eV, and 70 formation energies by 0.05 (root mean squares; 2 and 4% of the gap). From each method's conduction edge, 136 levels lay on average 0.53 eV higher in r²SCAN than in the RPA with G₀W₀'s edge, and 0.38 higher in HSE06 (20 and 14% of G₀W₀'s gap). DD-PBE0's and HISS's differed from the RPA's by 2 and 4% of it (root mean squares), though their gaps are 19 and 23% wider. None of those was a one-electron level, or that of a hydroxyl's own search. The following tests are of the same methods in amorphous In–Ga–Zn oxides, and not in this film. At 34 sites r²SCAN's search was repeated with twice the effort and another seed. Of their 60 forms, 49 kept their energy within 0.05 eV. Seven came out lower, by up to 0.4 eV (about 30% of r²SCAN's gap), and four higher, by up to 0.75. Forms in five compositions were relaxed again in cells eight times as large, in r²SCAN at the lower cutoff and with no new search. Some bare vacancies then gave their electrons to the band, and fell by 0.4 to 1.5 eV (30% of r²SCAN's gap or more), so the small cell can hold forms that a film wouldn't. They were all three neutral ones whose filled level lay within 0.3 eV of the conduction edge, three of 13 from there to 0.7, and seven of nine at +1 within 0.6, but none of 13 deeper forms. With electrons kept at the defect, 39 levels moved by 0.05 eV (root mean square; 4% of that gap), and 81 formation energies by 0.06, but 20 others, in which more than five atoms move over 0.5 Å, by 0.18 (15%). Where the ionised vacancy barely stays at its site, how far it settles depends on the search. ", "lab_check": "Nothing that this method gives for defects in this film has been checked against measurements. Against six measured amorphous oxides with Sn or Mg, HSE06's gaps were on average 31% too narrow, and HISS's and DD-PBE0's 12 and 15% off (root mean squares). What follows is of the same method in oxides of In, Ga and Zn alone. We found no measured thermodynamic level or formation energy of this defect in an amorphous film, so those and their trends with composition are unchecked. In crystalline ZnO, each method makes the vacancy deep, with no stable +1 charge, as is observed. Its filled level's depth there was 32% (1.0 eV) less than its absorption peak's energy in HSE06, which misses our bar of 0.8 eV, and 9 to 11% less in DD-PBE0 and HISS. With no bar set, 53 neutral vacancies' filled levels in amorphous InGaZnO₄ were compared with the mean optical depths of states in two sorts of transistor, which were put down to vacancies only by comparison with DFT. On average HSE06's were 17 and 31% too shallow, DD-PBE0's 36 and 13% too deep, and HISS's within 15%. HSE06's gap of amorphous InGaZnO₄ is 21% under measured ones, and DD-PBE0's and HISS's are 8 to 9% over.", "cell": {"atoms": "In50 Hf10 O95", "side_Å": 12.62, "film's_density_g/cm³": 7.47}, "site": "cell 2, site 136 (In4), an O that was chosen at random, apart from its cell's others", "that_O_in_the_perfect_film": {"its_metals_(and_how_many_O_each_has)": "In at 2.12 Å (5 O), In at 2.13 Å (5 O), In at 2.27 Å (6 O), In at 2.36 Å (6 O)", "Bader_charge_e": -1.29, "electron's_potential_energy_over_the_mean_at_O_eV": -0.42, "atoms_within_3.5_Å_xyz": "O 0.00 0.00 0.00; In -1.41 -1.58 -0.14; In 2.01 -0.08 -0.70; In -1.40 1.41 -1.11; In 0.67 0.38 2.23; O 2.38 1.14 1.11; O -2.54 -0.38 -1.43; O -2.45 1.54 0.69; O -0.15 -2.80 1.22; O 2.48 -1.80 0.36; O 2.02 1.88 -1.50; O -0.18 3.16 -0.67; O 0.40 2.64 1.87; O -1.24 0.51 3.00"}, "cell's_gap_eV": {"r²SCAN": 1.61, "HSE06": 2.57, "DD-PBE0": 3.2, "HISS": 3.48, "HSE06, relaxed": 2.61}, "calculated_static_permittivity_in_the_correction": 18.2, "charges": [{"charge": "+2", "starting_structures": "27, of which 5 went to another place or bonding", "has_settled_at_another_O_site": {"its_metals_(and_how_many_O_each_has)": "In at 2.10 Å (5 O), In at 2.20 Å (5 O), Hf at 2.21 Å (7 O), In at 2.30 Å (6 O)", "Bader_charge_e": -1.31, "electron's_potential_energy_over_the_mean_at_O_eV": 0.25}, "from_the_chosen_site_Å": 5.15, "film's_change": {"furthest_move": "O by 2.85 Å", "move_over_0.5_Å": "5 O", "bonds_broken": "8 In–O and 1 Hf–O", "bonds_made": "7 In–O"}, "atoms_within_3.5_Å_xyz": "O 1.09 -1.04 1.25; O -1.43 1.07 1.30; In 0.67 1.06 1.90; O 0.66 2.20 -0.14; In 1.62 -1.58 -0.60; Hf -2.43 -0.16 -0.01; In 0.10 1.37 -2.02; O 0.70 -0.68 -2.24; O -1.93 1.38 -1.37; O -1.66 -2.05 0.76; O -2.04 -1.36 -1.77; In -0.39 -1.83 2.53; O 2.70 1.32 1.69", "formation_energy_eV": {"r²SCAN": 2.66, "HSE06": 2.58, "DD-PBE0": 3.19, "HISS": 3.44, "HSE06, relaxed": 2.67}, "of_which_the_images'_correction_in_r²SCAN_eV": 0.28, "formation_energy_at_the_chosen_site,_before_it_settles_eV": {"r²SCAN": 4.64, "HSE06": 4.63, "DD-PBE0": 5.23, "HISS": 5.67, "HSE06, relaxed": 4.66}}, {"charge": "+1", "starting_structures": "3", "trapped_electrons": {"of_the_highest_filled_level": "In with 4 O has 27% (and gains 0.44 e), In with 5 O has 6% (and gains 0.12 e), In with 5 O has 5% (and gains 0.10 e)", "closest_of_those_metals": "In–In at 3.25 Å, against 3.14 in the perfect film"}, "film's_change": {"furthest_move": "In by 0.54 Å", "move_over_0.5_Å": "1 In and 1 O", "bonds_made": "1 In–O"}, "trapped_electrons'_Kohn–Sham_level_eV": {"r²SCAN": -0.67, "HSE06": -1.1, "DD-PBE0": -1.71, "HISS": -1.59, "HSE06, relaxed": -1.09}, "formation_energy_eV": {"r²SCAN": 4.47, "HSE06": 4.39, "DD-PBE0": 4.7, "HISS": 5.15, "HSE06, relaxed": 4.43}, "of_which_the_images'_correction_in_r²SCAN_eV": 0.09}, {"charge": "0", "starting_structures": "32", "trapped_electrons": {"of_the_highest_filled_level": "In with 4 O has 18% (and gains 0.57 e), In with 4 O has 16% (and gains 0.53 e)", "closest_of_those_metals": "In–In at 3.08 Å, against 3.77 in the perfect film"}, "film's_change": {"furthest_move": "In by 0.37 Å"}, "atoms_within_3.5_Å_xyz": "In -1.13 -1.37 -0.19; In 1.67 -0.21 -0.75; In -1.64 1.55 -1.25; In 0.78 0.35 2.44; O 2.28 1.04 1.10; O -2.54 -0.33 -1.46; O -2.42 1.55 0.69; O 1.94 1.82 -1.48; O -0.06 -2.82 1.24; O 2.48 -1.79 0.41; O -0.24 3.12 -0.67; O -1.18 0.53 3.02; O 0.43 2.64 1.90; O -2.55 -1.50 1.51", "trapped_electrons'_Kohn–Sham_level_eV": {"r²SCAN": -1.07, "HSE06": -1.63, "DD-PBE0": -2.25, "HISS": -2.18, "HSE06, relaxed": -1.69}, "formation_energy_eV": {"r²SCAN": 3.83, "HSE06": 3.53, "DD-PBE0": 3.54, "HISS": 3.94, "HSE06, relaxed": 3.52}, "a_lower_form_one_hop_away": {"hop": "the vacancy moves", "barrier_in_r²SCAN_eV": 1.21, "formation_energy_eV": {"r²SCAN": 3.63, "HSE06": 3.43, "DD-PBE0": 3.45, "HISS": 3.91, "HSE06, relaxed": 3.42}}}], "level_(+2/0)_from_the_conduction_edge_eV": {"r²SCAN": 0.59, "HSE06": 0.47, "DD-PBE0": 0.18, "HISS": 0.25, "HSE06, relaxed": 0.42}, "that_level_with_the_lower_forms_one_hop_away_eV": {"r²SCAN": 0.48, "HSE06": 0.43, "DD-PBE0": 0.13, "HISS": 0.23, "HSE06, relaxed": 0.38}, "stable_charge_at_the_conduction_edge,_before_any_hop": {"r²SCAN": "+2", "HSE06": "+2", "DD-PBE0": "+2", "HISS": "+2", "HSE06, relaxed": "+2"}, "those_methods_agree_on_it": true, "levels_with_every_charge_at_the_chosen_site_eV": {"(+2/0)": {"r²SCAN": -0.4, "HSE06": -0.55, "DD-PBE0": -0.84, "HISS": -0.86, "HSE06, relaxed": -0.57}, "(+2/+1)": {"r²SCAN": -0.16, "HSE06": -0.24, "DD-PBE0": -0.53, "HISS": -0.52, "HSE06, relaxed": -0.23}, "(+1/0)": {"r²SCAN": -0.64, "HSE06": -0.86, "DD-PBE0": -1.16, "HISS": -1.21, "HSE06, relaxed": -0.91}}, "correlation_energy_U_there,_the_second_electron's_level_less_the_first's_eV": {"r²SCAN": -0.48, "HSE06": -0.63, "DD-PBE0": -0.63, "HISS": -0.69, "HSE06, relaxed": -0.68}, "note_on_the_runs": "A run of rough relaxations has up to four, with the time of all and the steps of the longest.", "run_times": ["rough r²SCAN relaxations of a search, in our DFT code, 23 runs (154 to 155 atoms): 47 to 775 s each on 4 vCPUs (AMD EPYC, Intel Xeon).", "relaxations with a learned potential, and not DFT, 2 runs (154 atoms): 6 s each on one shared H100.", "r²SCAN relaxation and single point, in our DFT code, 5 runs (154 to 155 atoms): 279 to 712 s each on 8 vCPUs (AMD EPYC, Intel Xeon).", "single points in HSE06, DD-PBE0, HISS, with the search for lower states, in our DFT code, 5 runs (154 to 155 atoms): 42 to 149 s each on one H100.", "HSE06 relaxation and single point, in our DFT code, 5 runs (154 to 155 atoms): 23 to 101 s each on one H100.", "the molecule O₂ in each method, in our DFT code (2 atoms): 53 s on one H200.", "r²SCAN force constants by finite differences, in our DFT code (155 atoms): 528 s on 8 vCPUs (Intel Xeon).", "single points in r²SCAN, HSE06, DD-PBE0, HISS, with the search for lower states, in our DFT code (155 atoms): 124 s on one H100.", "single points in HSE06, with the search for lower states, in our DFT code (155 atoms): 39 s on one H100."]}